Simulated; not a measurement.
{"formula": "KMnF4", "space_group": "P2_1/c", "property": "band gap", "method": {"name": "HSE06, without phonons or spin–orbit coupling", "program": "dft", "known_error": "In our tests on 44 magnetic insulators of 3d metals, HSE06 missed the measured gap, mostly an edge of absorption, by 0.7 eV on average, and was usually too wide."}, "notes": ["Excitations within a partly filled d shell can absorb light far below this gap.", "Coordinates of k are in the reciprocal axes of the conventional cell.", "The remaining notes are on the crystal's structure and ground state.", "r²SCAN+U can choose the wrong magnetic order, or give one to a crystal that really has none."], "caution": "The crystal's structure or ground state is in some doubt; see the notes after the results.", "structure": {"cell": {"a": 5.753, "b": 7.673, "c": 7.731, "beta": 90.62}, "sites": [["K", "4e", 0.4867, 0.1932, 0.2466], ["Mn", "2a", 0, 0, 0], ["Mn", "2c", 0, 0, 0.5], ["F", "4e", 0.0978, 0.5205, 0.2332], ["F", "4e", 0.1214, 0.2305, 0.0018], ["F", "4e", 0.2907, 0.5624, 0.9338], ["F", "4e", 0.2896, 0.5785, 0.5555]], "relaxed_in": "r²SCAN+U (U = 1.7 eV on Mn)", "starting_structure": "a measured one from the Crystallography Open Database"}, "values": {"band_gap_eV": 3.72, "gap_type": "direct", "valence_top_at": "zone-boundary point k = (0.5, 0, 0)", "conduction_bottom_at": "zone-boundary point k = (0.5, 0, 0)", "least_direct_gap_eV": 3.72, "sizes_of_the_largest_moments_within_atomic_spheres_μB": {"Mn": 3.26}}, "measured": ["Measured: ordered moment 2.83 μB (for Mn, 1.5 K, neutron powder diffraction)."], "ground_state": {"method": "r²SCAN+U", "program": "dft", "energy_above_hull_meV_per_atom": 0, "band_gap_eV": 2.04, "magnetic_order": "ferromagnetic", "kind_of_order_is_decided_in_this_method": false}, "notes_on_the_results": {"notes": ["Both edges belong to the majority spin.", "The valence bands are as high at Γ, to within 0.01 eV.", "The remaining notes are on the crystal's structure and ground state.", "The magnetic order is undecided, since the lowest states are too close to rank with confidence."]}, "run_times": {"this_property": ["HSE06 single point with band energies (24 atoms, 24 k-points, bands at 5 k-points, spin-polarised): 69 s on 16 vCPUs (AMD EPYC)."]}}